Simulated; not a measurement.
{"formula": "Sr3Ru4O12", "space_group": "I4/mmm", "property": "relaxed structure and formation energy", "method": {"name": "r²SCAN", "program": "dft", "known_error": "On oxides and halides in our tests, it missed measured formation enthalpies by 0.07 eV per atom and volumes by 1% on average. Its competing phases and elements may have used any of our builds. Put on one zero, their energies agreed within 0.13 meV per atom in nine of ten, but about one magnetic run in fifty ended in another state."}, "notes": ["A learned potential took the relaxation's first steps, and DFT finished it. No distortion of lower symmetry was looked for, except any that an order of spins or orbitals brings, so the crystal may be unstable against one.", "The hull is built from a list of measured and predicted phases of these elements, in the same method. Most of those were relaxed by a learned potential and then loosely by DFT, which in a few left the potential's cell as it was.", "In our tests the cohesive energies of 22 transition metals missed by 0.4 eV per atom on average, and a compound carries its elements' errors in proportion.", "The states at the Fermi level are averaged over about 0.1 eV.", "A label such as Sr1 counts that element's sites, in the structure's order.", "The formation energy is relative to fcc Sr (ferromagnetic in r²SCAN, unlike the real metal; the moments lower that metal by about 8 meV per Sr atom), hcp Ru and O₂ molecules.", "Our list of phases has no other structure of this formula, so none was compared.", "Without a U, r²SCAN can turn an insulating oxide or halide with moments into a metal.", "The calculation leaves out spin–orbit coupling, which is strong on Ru, and can change or remove the moments, and with them the order and any gap.", "r²SCAN can give a metal moments that are too large, or that the real one lacks, and can choose the wrong order."], "caution": "Some of these results are doubtful; see the notes after them.", "structure": {"cell": {"a": 7.796, "c": 7.73}, "sites": [["Sr", "2a", 0, 0, 0], ["Sr", "4c", 0, 0.5, 0], ["Ru", "8f", 0.25, 0.25, 0.25], ["O", "8h", 0.2788, 0.2788, 0], ["O", "16n", 0, 0.2568, 0.2126]], "relaxed_in": "r²SCAN", "before_relaxation": {"source": "a calculated one from the Alexandria database", "space_group": "Im-3", "cell": {"a": 7.871}, "sites": [["Sr", "6b", 0, 0.5, 0.5], ["Ru", "8c", 0.25, 0.25, 0.25], ["O", "24g", 0, 0.2351, 0.2765]]}}, "values": {"formation_energy_eV_per_atom": -1.812, "energy_above_hull_meV_per_atom": 57, "cohesive_energy_eV_per_atom": 5.21, "band_gap_eV": 0.0, "states_at_fermi_level_per_eV_per_atom": 0.15, "unenhanced_sommerfeld_coefficient_mJ_per_K2_per_mol_of_atoms": 0.35, "density_g_per_cm3": 6.07, "volume_Å3_per_atom": 12.36, "magnetic_order": "ferromagnetic", "kind_of_order_is_decided_in_this_method": false, "net_moment_μB_per_formula_unit": 10.0, "dimensions_of_bonding": 3, "is_polar": false, "nearest_neighbours_Å": {"Ru–O": 1.96, "Sr–O": 2.51}, "neighbours": {"Sr1": "12 O (8 at 2.59 and 4 at 3.07 Å) [distorted SrO₁₂ cuboctahedron]", "Sr2": "12 O (4 at 2.51, 4 at 2.77 and 4 at 2.92 Å)", "Ru": "6 O (2 at 1.96 and 4 at 1.97 Å) [RuO₆ octahedron]", "O1": "2 Ru at 1.96 Å (161° apart) and 3 Sr (2 at 2.77 and 1 at 3.07 Å)", "O2": "2 Ru at 1.97 Å (163° apart) and 3 Sr (1 at 2.51, 1 at 2.59 and 1 at 2.92 Å)"}, "shortest_distances_of_other_pairs_Å": {"Sr–Ru": 3.37, "Sr–Sr": 3.87, "Ru–Ru": 3.87}, "lowest_mixture_of_other_formulas": [{"formula": "Sr5Ru4O15", "space_group": "P-3c1", "share_of_atoms": 0.632, "formation_energy_eV_per_atom": -2.084, "structure_is_by_analogy": true}, {"formula": "RuO2", "space_group": "P4_2/mnm", "share_of_atoms": 0.237, "formation_energy_eV_per_atom": -1.193, "structure_is_from": "the Materials Project"}, {"formula": "SrRuO3", "space_group": "Pnma", "share_of_atoms": 0.132, "formation_energy_eV_per_atom": -2.052, "structure_is_from": "the Materials Project"}], "energy_above_that_mixture_meV_per_atom": 57}, "notes_on_the_results": {"notes": ["Opposed spins lay about as low or lower in the rougher runs, and that order may not have been relaxed in the structure by which parallel spins then gained, so the kind of order isn't decided.", "The crystal's relaxation began in space group Im-3 with 19 atoms in the primitive cell, and didn't keep that symmetry.", "Through its 12 O, each Sr shares faces with 4 Sr and 8 Ru, and corners with 8 Sr. Through its 6 O, Ru shares faces with 6 Sr, and corners with 6 Ru (Ru–O–Ru 161 to 163°)."]}, "run_times": {"relaxation_and_ground_state": ["The learned potential PET-MAD, first guess at the structure, which DFT may not use (19 atoms): 10 s on 4 vCPUs (AMD EPYC).", "r²SCAN single point, 10 runs: from 9 s (19 atoms, 5×5×5 k-mesh, light settings) to 2.3 min (19 atoms, 500 k-points, spin-polarised) on 4 vCPUs, summing to 4.6 min.", "r²SCAN single point, 13 runs (spin-polarised): from 7 s (38 atoms, 54 k-points, light settings) to 87 s (76 atoms, 64 k-points, light settings) on 16 vCPUs, summing to 7.8 min.", "r²SCAN single point (76 atoms, 64 k-points, spin-polarised, light settings): 5 s on one H100 GPU.", "r²SCAN relaxation, 8 runs (spin-polarised): from 18 s (19 atoms, 6×6×6 k-mesh, 5 steps) to 5.9 min (76 atoms, 48 k-points, 10 steps) on 16 vCPUs, summing to 16 min.", "r²SCAN relaxation, 2 runs (spin-polarised): 7 s (76 atoms, 128 k-points, 3 steps) and 10 s (38 atoms, 96 k-points, 11 steps) on one H100 GPU.", "r²SCAN single point with band energies (19 atoms, 500 k-points, bands at 145 k-points, spin-polarised): 46 s on 16 vCPUs (AMD EPYC).", "r²SCAN single point with band energies (19 atoms, 500 k-points, bands at 8 k-points, spin-polarised): 4 s on one H100 GPU.", "Together these used 6.9 vCPU-hours and 25 s of an H100."]}}